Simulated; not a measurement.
{"material": "amorphous SiO₂/largely crystalline HfO₂ with an oxide layer of 75% Sr and 25% Ta", "family": "dipole layers between amorphous silica and largely crystalline hafnia", "design": {"dopant": "Sr", "codopant": "Ta", "share": 25}, "added_cations_1e14_per_cm2": {"Sr": 5.44, "Ta": 1.81}, "method": "Learned potentials made this structure. NEP89 quenched the two films, and PET-MAD relaxed them, and then, with every mass set to 25 u, melted the middle of the stack at 5000 K, held it at 3200 K for 4.5 ps, cooled it to 1400 K in 9 ps and then to 100 K, and relaxed it. r²SCAN at 500 eV (PAW, Γ point, dipole correction) then relaxed it for up to 12 steps, towards 0.12 eV/Å. Atoms tagged 0 stayed where the potentials put them, and those tagged 2 moved as one body. The undoped stacks' and crystalline oxides' values were calculated beforehand in the DFT code, with the same PAW files. A threshold shift is the vacuum step of a blank, which is the same stack with a layer of HfO₂, less this stack's.", "check_against_measurements": "This method missed its check: for six elements, differences between mean shifts were 0.32 V off, where 0.25 was allowed and predicting no change gives 0.44. That supports a large change's direction, and not its size. The other quantities are unchecked. Measured with Sr alone, in other stacks: the most negative of five caps of unknown dose (Kirsch et al., Applied Physics Letters, 2008), whose shifts were 0.25 to 0.6 V in size (Sivasubramani et al., VLSI Symposium 2007).", "limits": "There is no silicon channel, gate metal or fixed charge, and the layer was put at the interface by hand. The potentials have no explicit long-range electrostatics. PET-MAD's energies favour large dipoles more than r²SCAN's do, so it probably exaggerates differences between layers. The slab's free faces can set its gap. The melt's height is fixed by an assumed volume for each oxide, which the added thickness mostly repeats.", "note": "This is one small glass. Its step scatters from glass to glass by 0.6 to 1.2 V, depending on the layer, so only the mean of many is a prediction. A state's shares are as the DFT code divides it among the atoms, and another division would give other shares.", "zero_of_the_shifts": "The blank only adds HfO₂ to HfO₂, which should shift nothing, yet its vacuum step lies 0.26 ± 0.05 V from that of the stack with no layer, for an unknown cause. So the zero of these shifts is unsure by about that much, and those from the blank were mostly more negative than the measured ones.", "threshold_shift_of_all_cells_V": {"mean": -0.908, "standard_error": 0.078, "cells": 128, "mean_from_the_stack_with_no_layer": -0.643}, "r2SCAN": {"vacuum_step_hafnia_less_silica_eV": 0.387, "slab_gap_eV": 3.813, "highest_filled_state_shares": {"O": 0.95, "Si": 0.0, "Hf": 0.04, "Sr": 0.0, "Ta": 0.0}, "lowest_empty_state_shares": {"O": 0.68, "Si": 0.28, "Hf": 0.0, "Sr": 0.03, "Ta": 0.0}, "threshold_shift_V": -2.014, "largest_force_left_eV_per_angstrom": 0.092, "dopants": {"Sr": {"effective_coordination_number": 5.88, "oxygen_bond_angstrom": 2.568, "share_of_its_oxygens_on_Si": 0.34, "share_of_its_oxygens_on_Hf": 0.62}, "Ta": {"effective_coordination_number": 4.73, "oxygen_bond_angstrom": 1.926, "share_of_its_oxygens_on_Si": 0.27, "share_of_its_oxygens_on_Hf": 0.55}}, "Si_O_Si_bridges": 44, "oxygens_on_one_Si": 8, "O_O_bonds": 0}, "structure_from_the_learned_potentials": {"cell_angstrom": [10.5, 10.5, 29.0], "elements": "O O O Si O Si Si Si O O O O O O Si O Si Si O O O O O O Si O Si O O Si Si Si O Si O O O Si Si O O O O O O O O Si O O O Si O Si O O O O O O Si O Si O Si O Si O Si O Si O O O O O O O Hf O O O O O O Hf Hf Hf O Hf O Hf O O Hf O O O O O O O O O O Hf O O Hf O O O O Hf O Hf Hf O O O O Hf O Hf O O Hf O O O Hf Hf O O Hf Hf Hf Hf O Hf Hf O O Hf Sr O Sr Sr O Ta O O O O O Sr O Sr O O O Sr Ta", "tags": "1010001111111110011110001100010101011111001110111010111000000010011100001121121121221222111112221212112112221122111122222121122111112122222122211111111111111111111", "positions_angstrom": [[5.694, 7.644, 11.26], [4.009, 0.845, 5.638], [1.159, 1.364, 11.875], [4.506, 9.771, 5.753], [3.148, 3.468, 6.105], [2.521, 4.906, 6.701], [2.911, 5.015, 9.588], [9.105, 2.961, 9.123], [5.342, 10.044, 12.502], [9.595, 5.418, 11.186], [7.086, 3.135, 14.57], [10.18, 8.85, 12.186], [1.39, 5.432, 9.909], [8.124, 7.12, 12.226], [3.531, 6.413, 16.178], [4.399, 2.02, 7.998], [7.486, 9.611, 5.944], [4.082, 2.224, 9.679], [4.936, 7.24, 16.175], [3.464, 0.996, 10.565], [7.627, 9.575, 11.669], [7.993, 0.663, 5.803], [10.472, 0.589, 6.187], [8.596, 8.468, 5.53], [6.017, 9.262, 11.31], [6.21, 5.282, 9.731], [9.773, 7.464, 6.086], [3.448, 8.718, 5.041], [9.188, 4.302, 8.215], [2.629, 0.664, 12.0], [3.411, 1.947, 6.7], [8.433, 5.512, 12.339], [0.634, 7.739, 5.196], [0.188, 2.639, 11.794], [2.069, 1.305, 7.358], [2.275, 9.48, 12.056], [1.251, 6.794, 12.188], [8.765, 8.435, 11.501], [0.71, 5.442, 11.372], [7.744, 3.019, 9.974], [2.666, 6.396, 5.993], [0.243, 10.16, 8.583], [9.027, 8.364, 9.894], [3.038, 3.444, 9.904], [1.025, 4.044, 12.137], [9.349, 5.873, 6.013], [5.816, 9.776, 9.752], [1.154, 8.379, 11.63], [1.086, 8.209, 10.011], [8.902, 1.745, 8.081], [5.397, 2.81, 10.576], [9.834, 4.478, 6.726], [3.866, 6.05, 10.4], [6.58, 3.956, 10.526], [10.275, 2.737, 10.199], [1.863, 9.152, 6.882], [10.144, 7.732, 7.662], [6.03, 9.548, 5.171], [9.42, 3.087, 5.921], [0.948, 4.583, 6.875], [9.185, 1.55, 6.481], [3.348, 5.159, 8.059], [5.342, 6.624, 10.043], [7.209, 9.273, 7.507], [2.166, 7.961, 5.767], [3.016, 5.124, 15.406], [10.37, 8.62, 8.997], [9.362, 2.514, 12.743], [1.078, 0.036, 7.243], [4.611, 9.432, 7.35], [5.838, 8.989, 8.305], [5.655, 7.423, 8.693], [8.128, 2.823, 17.992], [3.066, 7.761, 19.905], [1.659, 4.292, 23.906], [5.517, 4.079, 16.626], [5.783, 7.784, 20.288], [4.098, 0.783, 23.956], [7.25, 2.48, 19.883], [5.218, 1.029, 16.295], [1.694, 2.545, 21.95], [8.36, 4.291, 20.033], [1.658, 0.792, 23.903], [6.911, 7.786, 23.907], [0.668, 0.806, 20.293], [5.536, 4.286, 22.433], [0.287, 4.289, 22.431], [8.204, 6.035, 23.531], [0.538, 4.316, 20.272], [6.667, 2.442, 16.438], [5.787, 4.25, 20.26], [1.835, 6.013, 19.78], [8.448, 6.136, 18.181], [4.101, 4.285, 23.957], [5.535, 0.784, 22.434], [9.348, 0.788, 23.959], [1.669, 0.003, 15.686], [1.696, 9.537, 21.949], [0.65, 9.424, 18.337], [9.351, 4.287, 23.956], [0.52, 7.756, 20.264], [0.516, 5.98, 18.241], [9.667, 2.54, 22.141], [0.526, 2.803, 18.197], [8.331, 7.752, 20.174], [8.202, 9.535, 23.532], [9.672, 9.54, 22.143], [4.419, 2.535, 22.143], [7.226, 9.539, 19.793], [5.781, 6.045, 18.437], [6.946, 6.037, 21.947], [9.67, 6.037, 22.137], [3.18, 9.345, 17.824], [4.636, 4.199, 18.529], [5.772, 2.4, 18.473], [9.666, 4.313, 18.426], [8.201, 2.537, 23.534], [4.42, 9.534, 22.141], [6.947, 9.531, 21.95], [6.91, 4.289, 23.903], [1.66, 7.786, 23.9], [4.577, 0.748, 18.462], [1.696, 6.034, 21.944], [9.68, 7.766, 18.579], [3.041, 4.366, 19.821], [4.421, 6.035, 22.14], [0.284, 0.79, 22.433], [8.273, 0.786, 19.885], [5.75, 0.729, 20.274], [3.101, 0.709, 19.824], [1.908, 9.59, 19.907], [1.826, 2.549, 19.698], [9.352, 7.785, 23.953], [5.7, 9.5, 18.35], [0.287, 7.786, 22.428], [5.539, 7.784, 22.434], [2.951, 6.034, 23.529], [2.95, 2.536, 23.532], [4.1, 7.784, 23.957], [7.211, 6.039, 19.888], [2.952, 9.533, 23.531], [6.944, 2.535, 21.951], [6.907, 0.786, 23.903], [4.618, 7.774, 18.581], [2.8, 2.605, 15.479], [7.14, 4.527, 11.964], [0.605, 5.853, 15.228], [4.217, 9.764, 14.681], [3.323, 1.135, 13.354], [9.242, 3.193, 14.779], [3.292, 6.155, 17.828], [10.429, 7.996, 16.419], [2.518, 7.653, 15.622], [8.705, 1.646, 15.706], [0.578, 3.232, 14.813], [6.942, 1.63, 12.665], [8.405, 9.23, 18.138], [9.646, 0.821, 17.84], [3.3, 2.522, 18.062], [9.232, 4.437, 16.28], [8.952, 5.168, 13.812], [7.044, 5.889, 16.147], [1.544, 8.991, 16.643]]}, "structure_after_r2SCAN": {"cell_angstrom": [10.5, 10.5, 29.0], "elements": "O O O Si O Si Si Si O O O O O O Si O Si Si O O O O O O Si O Si O O Si Si Si O Si O O O Si Si O O O O O O O O Si O O O Si O Si O O O O O O Si O Si O Si O Si O Si O Si O O O O O O O Hf O O O O O O Hf Hf Hf O Hf O Hf O O Hf O O O O O O O O O O Hf O O Hf O O O O Hf O Hf Hf O O O O Hf O Hf O O Hf O O O Hf Hf O O Hf Hf Hf Hf O Hf Hf O O Hf Sr O Sr Sr O Ta O O O O O Sr O Sr O O O Sr Ta", "tags": "1010001111111110011110001100010101011111001110111010111000000010011100001121121121221222111112221212112112221122111122222121122111112122222122211111111111111111111", "positions_angstrom": [[5.878, 7.493, 11.207], [4.009, 0.845, 5.638], [1.249, 1.286, 11.753], [4.506, 9.771, 5.753], [3.148, 3.468, 6.105], [2.521, 4.906, 6.701], [2.954, 4.983, 9.594], [9.153, 2.954, 9.115], [5.356, 9.851, 12.437], [9.599, 5.369, 11.036], [7.098, 2.997, 14.307], [10.281, 8.878, 12.123], [1.429, 5.394, 9.851], [8.285, 7.098, 12.269], [3.54, 6.067, 15.715], [4.399, 2.02, 7.998], [7.486, 9.611, 5.944], [4.119, 2.195, 9.66], [4.936, 6.907, 15.728], [3.526, 0.915, 10.455], [7.682, 9.522, 11.662], [7.993, 0.663, 5.803], [10.472, 0.589, 6.187], [8.596, 8.468, 5.53], [6.102, 9.119, 11.274], [6.212, 5.173, 9.555], [9.773, 7.464, 6.086], [3.448, 8.718, 5.041], [9.188, 4.302, 8.215], [2.705, 0.56, 11.887], [3.411, 1.947, 6.7], [8.484, 5.474, 12.236], [0.634, 7.739, 5.196], [0.257, 2.546, 11.668], [2.069, 1.305, 7.358], [2.379, 9.383, 11.939], [1.24, 6.732, 12.099], [8.854, 8.42, 11.514], [0.704, 5.382, 11.289], [7.828, 2.994, 10.016], [2.666, 6.396, 5.993], [0.243, 10.16, 8.583], [9.064, 8.335, 9.897], [3.088, 3.416, 9.916], [1.016, 3.986, 12.053], [9.349, 5.873, 6.013], [5.867, 9.729, 9.758], [1.214, 8.318, 11.562], [1.138, 8.171, 9.936], [8.902, 1.745, 8.081], [5.454, 2.754, 10.523], [9.834, 4.478, 6.726], [3.935, 5.996, 10.399], [6.616, 3.925, 10.466], [10.414, 2.695, 10.058], [1.863, 9.152, 6.882], [10.144, 7.732, 7.662], [6.03, 9.548, 5.171], [9.42, 3.087, 5.921], [0.948, 4.583, 6.875], [9.185, 1.55, 6.481], [3.348, 5.159, 8.059], [5.413, 6.529, 9.988], [7.209, 9.273, 7.507], [2.166, 7.961, 5.767], [3.052, 4.803, 14.892], [10.388, 8.611, 8.994], [9.351, 2.352, 12.465], [1.078, 0.036, 7.243], [4.611, 9.432, 7.35], [5.838, 8.989, 8.305], [5.655, 7.423, 8.693], [8.1, 2.44, 17.622], [3.003, 7.374, 19.443], [1.59, 3.895, 23.498], [5.41, 3.689, 16.237], [5.719, 7.394, 19.865], [4.029, 0.386, 23.548], [7.201, 2.094, 19.502], [5.221, 0.677, 15.928], [1.626, 2.148, 21.541], [8.298, 3.904, 19.674], [1.589, 0.395, 23.494], [6.842, 7.389, 23.499], [0.606, 0.411, 19.873], [5.467, 3.889, 22.025], [0.219, 3.892, 22.022], [8.135, 5.638, 23.122], [0.475, 3.93, 19.867], [6.632, 2.097, 16.112], [5.725, 3.87, 19.859], [1.774, 5.64, 19.39], [8.406, 5.736, 17.806], [4.032, 3.888, 23.549], [5.467, 0.387, 22.026], [9.28, 0.391, 23.55], [1.59, -0.384, 15.229], [1.628, 9.14, 21.54], [0.609, 9.042, 17.921], [9.283, 3.89, 23.548], [0.458, 7.371, 19.852], [0.487, 5.589, 17.83], [9.598, 2.143, 21.732], [0.487, 2.404, 17.813], [8.277, 7.371, 19.772], [8.133, 9.138, 23.124], [9.603, 9.143, 21.735], [4.35, 2.138, 21.735], [7.171, 9.142, 19.388], [5.736, 5.66, 18.017], [6.877, 5.64, 21.539], [9.601, 5.64, 21.729], [3.153, 8.973, 17.342], [4.58, 3.832, 18.147], [5.734, 2.032, 18.084], [9.635, 3.927, 18.105], [8.132, 2.14, 23.125], [4.352, 9.137, 21.732], [6.878, 9.134, 21.541], [6.842, 3.892, 23.495], [1.591, 7.389, 23.492], [4.544, 0.369, 18.09], [1.628, 5.637, 21.536], [9.622, 7.38, 18.173], [2.974, 4.008, 19.402], [4.352, 5.638, 21.732], [0.216, 0.393, 22.025], [8.211, 0.392, 19.475], [5.691, 0.34, 19.866], [3.046, 0.294, 19.415], [1.84, 9.201, 19.512], [1.778, 2.145, 19.301], [9.283, 7.388, 23.545], [5.654, 9.113, 17.932], [0.219, 7.389, 22.02], [5.47, 7.387, 22.025], [2.883, 5.637, 23.121], [2.882, 2.139, 23.123], [4.032, 7.387, 23.549], [7.151, 5.657, 19.488], [2.883, 9.136, 23.123], [6.875, 2.138, 21.542], [6.839, 0.388, 23.495], [4.573, 7.391, 18.147], [2.852, 2.339, 15.178], [7.107, 4.637, 11.851], [0.62, 5.46, 15.031], [4.216, 9.416, 14.513], [3.456, 1.013, 13.2], [9.241, 2.863, 14.504], [3.274, 5.768, 17.345], [10.374, 7.613, 16.015], [2.49, 7.293, 15.214], [8.592, 1.265, 15.278], [0.575, 2.822, 14.512], [6.867, 1.416, 12.525], [8.353, 8.841, 17.729], [9.597, 0.428, 17.444], [3.264, 2.132, 17.702], [9.253, 4.061, 15.992], [9.02, 4.956, 13.638], [7.012, 5.47, 15.717], [1.484, 8.626, 16.215]]}, "run_times": ["melt and quench of 2 cells with the learned potential PET-MAD, 64 runs (163 atoms): 2,571 to 5,003 s each on 4 vCPUs (AMD EPYC, Intel Xeon).", "r²SCAN relaxation, 128 runs (163 atoms): 130 to 856 s each on 16 vCPUs (AMD EPYC, Intel Xeon).", "HSE06 single point, 4 runs (163 atoms): 419 to 709 s each on 16 vCPUs (AMD EPYC, Intel Xeon)."]}